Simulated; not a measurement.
{"formula": "Ti4NiAl11", "space_group": "P4mm", "property": "relaxed structure and formation energy", "method": {"name": "r²SCAN", "program": "dft", "known_error": "On magnetic metals in our tests, it missed measured formation enthalpies by 0.08 eV per atom and volumes by 2% on average. Its competing phases and elements may have used any of our builds. Put on one zero, their energies agreed within 0.13 meV per atom in nine of ten, but about one magnetic run in fifty ended in another state."}, "notes": ["A learned potential took the relaxation's first steps, and DFT finished it. No distortion of lower symmetry was looked for, except any that an order of spins or orbitals brings, so the crystal may be unstable against one.", "The hull is built from a list of measured and predicted phases of these elements, in the same method. Most of those were relaxed by a learned potential and then loosely by DFT, which in a few left the potential's cell as it was.", "In our tests the cohesive energies of 22 transition metals missed by 0.4 eV per atom on average, and a compound carries its elements' errors in proportion.", "The states at the Fermi level are averaged over about 0.1 eV.", "A label such as Ti1 counts that element's sites, in the structure's order.", "The formation energy is relative to ω-Ti (lower in r²SCAN than its usual form), ferromagnetic fcc Ni and fcc Al.", "Our list of phases has no other structure of this formula, so none was compared.", "The relaxed crystal is itself among the listed phases, one from the Materials Project.", "r²SCAN can give a metal moments that are too large, or that the real one lacks, and can choose the wrong order."], "caution": "Some of these results are doubtful; see the notes after them.", "structure": {"cell": {"a": 3.879, "c": 16.181}, "sites": [["Ti", "1a", 0, 0, 0], ["Ti", "1a", 0, 0, 0.2404], ["Ti", "1b", 0.5, 0.5, 0.4984], ["Ti", "1b", 0.5, 0.5, 0.7315], ["Ni", "1a", 0, 0, 0.4951], ["Al", "1a", 0, 0, 0.7396], ["Al", "1b", 0.5, 0.5, 0.2534], ["Al", "1b", 0.5, 0.5, 0.9939], ["Al", "2c", 0.5, 0, 0.1213], ["Al", "2c", 0.5, 0, 0.3793], ["Al", "2c", 0.5, 0, 0.6095], ["Al", "2c", 0.5, 0, 0.8659]], "relaxed_in": "r²SCAN", "before_relaxation": {"source": "a calculated one from the Materials Project", "space_group": "P4mm", "cell": {"a": 3.901, "c": 16.351}, "sites": [["Ti", "1a", 0, 0, 0], ["Ti", "1a", 0, 0, 0.2382], ["Ti", "1b", 0.5, 0.5, 0.4984], ["Ti", "1b", 0.5, 0.5, 0.7317], ["Ni", "1a", 0, 0, 0.4965], ["Al", "1a", 0, 0, 0.74], ["Al", "1b", 0.5, 0.5, 0.2521], ["Al", "1b", 0.5, 0.5, 0.9936], ["Al", "2c", 0.5, 0, 0.1202], ["Al", "2c", 0.5, 0, 0.3788], ["Al", "2c", 0.5, 0, 0.6097], ["Al", "2c", 0.5, 0, 0.866]]}}, "values": {"formation_energy_eV_per_atom": -0.429, "energy_above_hull_meV_per_atom": 58, "cohesive_energy_eV_per_atom": 4.36, "band_gap_eV": 0.0, "states_at_fermi_level_per_eV_per_atom": 0.32, "unenhanced_sommerfeld_coefficient_mJ_per_K2_per_mol_of_atoms": 0.77, "density_g_per_cm3": 3.73, "volume_Å3_per_atom": 15.22, "magnetic_order": "antiferromagnetic", "kind_of_order_is_decided_in_this_method": false, "net_moment_μB_per_formula_unit": 0.0, "dimensions_of_bonding": 3, "is_polar": true, "nearest_neighbours_Å": {"Ti–Al": 2.64, "Ni–Al": 2.68, "Al–Al": 2.74}, "neighbours": {"Ti1, Ti2 and Ti4": "12 Al at 2.73 to 2.97 Å [cuboctahedron]", "Ti3": "8 Al (4 at 2.64 and 4 at 2.73 Å) and 4 Ni at 2.74 Å [cuboctahedron]", "Ni": "8 Al (4 at 2.68 and 4 at 2.70 Å) and 4 Ti at 2.74 Å [cuboctahedron]", "Al1, Al2, Al3 and Al4": "4 Ti at 2.73 to 2.76 Å and 8 Al at 2.74 to 2.89 Å [cuboctahedron]", "Al5": "2 Ni at 2.70 Å, 4 Ti (2 at 2.73 and 2 at 2.97 Å) and 6 Al (4 at 2.74 and 2 at 2.81 Å) [cuboctahedron]", "Al6": "4 Ti (2 at 2.64 and 2 at 2.77 Å), 2 Ni at 2.68 Å and 6 Al (4 at 2.74 and 2 at 2.86 Å) [cuboctahedron]", "Al7": "8 Al (4 at 2.74, 2 at 2.82 and 2 at 2.84 Å) and 4 Ti at 2.91 Å [cuboctahedron]"}, "shortest_distances_of_other_pairs_Å": {"Ti–Ti": 3.77, "Ni–Ni": 3.88}, "lowest_mixture_of_other_formulas": [{"formula": "TiAl3", "space_group": "I4/mmm", "share_of_atoms": 0.607, "formation_energy_eV_per_atom": -0.44}, {"formula": "Ti6Ni7Al16", "space_group": "Fm-3m", "share_of_atoms": 0.259, "formation_energy_eV_per_atom": -0.604, "structure_is_from": "the Materials Project"}, {"formula": "TiAl2", "space_group": "I4_1/amd", "share_of_atoms": 0.134, "formation_energy_eV_per_atom": -0.471, "structure_is_from": "the Materials Project"}], "energy_above_that_mixture_meV_per_atom": 58}, "notes_on_the_results": {"notes": ["The magnetic order is undecided, since the lowest states are too close to rank with confidence."]}, "run_times": {"relaxation_and_ground_state": ["The learned potential PET-OMat, first guess at the structure, which DFT may not use (16 atoms): 12 s on 4 vCPUs (AMD EPYC).", "r²SCAN single point, 3 runs (16 atoms): from 16 s (243 k-points, light settings) to 28 s (196 k-points, spin-polarised, light settings) on 4 vCPUs (AMD EPYC), summing to 65 s.", "r²SCAN single point, 12 runs (spin-polarised): from 8 s (16 atoms, 200 k-points, light settings) to 60 s (64 atoms, 72 k-points, light settings) on 16 vCPUs (AMD EPYC), summing to 4.7 min.", "r²SCAN relaxation (16 atoms, 196 k-points, spin-polarised, 5 steps): 28 s on 16 vCPUs (AMD EPYC).", "r²SCAN single point, 3 runs (32 atoms, spin-polarised, light settings): from 51 s (100 k-points) to 77 s (128 k-points) on 16 vCPUs (AMD EPYC), summing to 3.3 min.", "r²SCAN single point with band energies (32 atoms, 196 k-points, bands at 90 k-points, spin-polarised): 83 s on 16 vCPUs (AMD EPYC).", "Together these used 2.7 vCPU-hours."]}}